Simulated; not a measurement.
{"formula": "La2O2Se", "space_group": "P-3m1", "property": "point defect", "of": {"defect": "interstitial Se"}, "method": {"name": "r²SCAN supercell at one k-point, searched from several starting structures in PBEsol, corrected for its size, and set against HSE06's band edges", "program": "VASP 6.6.1, with our DFT code for the band edges and the permittivity, and pydefect 0.10.1 for the correction", "known_error": "This sort of defect wasn't checked systematically, but donors' levels deeper than 0.1 eV were 0.4 eV from measured ones on average, and anion vacancies' 0.6 eV, and localised holes were up to 0.8 eV too deep; formation energies were 0.5 eV off for Schottky and Frenkel pairs, nearly all in halides, and a like calculation of neutral oxygen vacancies was 0.8 eV off."}, "notes": ["Charges from +2 to −2 were calculated, in a supercell of 50 atoms whose images lie 10.1 Å apart. There, at one mean-value k-point, away from Γ, VASP relaxed 22 defect structures with PBEsol, and then, with r²SCAN, the best at each charge that the defect held. A relaxation stops, often at its first step in the second functional, once it is predicted to gain under 4 meV more in the first or 8 meV in the second, and that gain is counted. One that runs out of steps may have up to 50 meV left. The size correction (after Kumagai and Oba) uses a static permittivity of 15.7 to 16.2 by axis.", "The remaining notes are on the crystal's structure and ground state.", "The gap in r²SCAN is typically 20 to 30% too narrow, by our tests."], "caution": "Some of these results are doubtful; see the notes after them.", "structure": {"cell": {"a": 4.093, "c": 7.172}, "sites": [["La", "2d", "1/3", "2/3", 0.2885], ["O", "2d", "1/3", "2/3", 0.6236], ["Se", "1a", 0, 0, 0]], "relaxed_in": "r²SCAN", "starting_structure": "a measured one from the Crystallography Open Database"}, "values": {"host_band_gap_eV": 3.38, "stable_charges": null, "transition_levels": [{"charges": "+2/+1", "above_valence_band_eV": null, "below_conduction_band_eV": null}, {"charges": "+1/0", "above_valence_band_eV": null, "below_conduction_band_eV": null}, {"charges": "0/-1", "above_valence_band_eV": 1.37, "below_conduction_band_eV": 2.02}, {"charges": "-1/-2", "above_valence_band_eV": 1.37, "below_conduction_band_eV": 2.01, "kind": "hole localised at the defect"}], "formation_energy_with_fermi_level_at_valence_band_top_eV": {"+2": 2.28, "+1": null, "0": 3.75, "-1": 5.12, "-2": 6.48}, "formation_energy_with_fermi_level_in_mid_gap_eV": 3.1, "growth_for_these_energies": {"favours_the_defect": "most", "chemical_potentials_from_elements_at_0_K_eV": {"Se": -0.46}, "in_equilibrium_with": ["solid La₄O₄Se₃ from the Materials Project"]}, "opposite_growth": {"chemical_potentials_from_elements_at_0_K_eV": {"Se": -4.7}, "in_equilibrium_with": ["elemental La", "solid La₂O₃ from the Materials Project"], "adds_to_formation_energy_eV": 4.25}, "unpaired_electrons": {"+2": 0, "0": 0, "-1": 1, "-2": 0}}, "ground_state": {"method": "r²SCAN", "program": "our DFT code", "energy_above_hull_meV_per_atom": 0, "magnetic_order": "none"}, "notes_on_the_results": {"notes": ["Aligned by the mean electrostatic potential, HSE06's valence-band top lies 0.31 eV below r²SCAN's, and its conduction-band bottom 0.30 eV above r²SCAN's, whose gap is 2.77 eV with the supercell's settings. Unless it is said below, a deep level stays put while those edges move, so its depth changes by that edge's shift.", "The level (+1/0) isn't settled: at a charge of +1, its electron might trap itself in so polar a crystal, and no distortion that would trap it was calculated. Whatever that state's energy, the charges +2 and 0 cross 0.73 eV above the valence-band top and 2.65 eV below the conduction-band bottom. The charge of 0 may not be stable at all, since the state at a charge of +1 may lie lower. At the level (−1/−2) the hole is localised on a single Se (one with 6 La neighbours). Its energy is taken from the orbital that it empties, in the distorted cell with that orbital filled, since r²SCAN would spread it out, and moves with the valence-band top from r²SCAN to HSE06. In our tests holes that spread this far over their neighbours came out 0.2 to 0.3 eV too deep in a cell of the usual size.", "At a charge of −2, it has 6 O at 2.81 Å, 6 La at 2.83 Å and 2 Se at 3.59 Å. At a charge of 0, it has 1 Se at 2.29 Å, and one Se atom has moved 1.1 Å away from it. At a charge of +2, it has 3 Se at 2.42 to 2.54 Å, 1 La at 2.78 Å and 1 O at 2.83 Å. At a charge of −1 the defect has the localised hole. 39% of its orbital is on one Se, with 29% in all on two O nearby. The Se's 6 bonds to La, of 2.83 Å, lengthen by between 0.03 and 0.05 Å. Farther out, two O at 2.81 Å move most, by 0.20 Å inwards.", "From its element at 0 K, whatever else that would form, it costs 0.46 eV less.", "The following capture's numbers are only for information, and aren't settled, since the carrier is loosely trapped, and in GaN such a one's emission came out 0.8 eV too low. At a charge of −1 the defect can capture an electron from the conduction-band bottom, which frees 2.01 eV. The atoms then move, by 3.1 amu^½ Å in mass-weighted distance, and give 0.86 eV to phonons, so the emission peaks at 1.15 eV. Of that relaxation, 0.26 eV is the correction for the cell's size, mostly for the ions' polarisation beyond it. The motion and its forces are only those within the cell. By the forces that set off that motion, the phonons' mean energy is 52 meV, and so the Huang–Rhys factor is 17. That makes the band 0.50 eV wide at half its height in the cold, and 0.57 eV at 300 K. The two states' parabolas cross 0.39 eV up, which is the classical barrier to capture without light. Any error in HSE06's gap passes into these energies.", "Much of the conduction-band bottom lies on La, whose 4f levels r²SCAN misplaces, so the defect's levels are less sure than usual.", "These further numbers aren't settled. A state at a charge of +1 isn't counted, since this method can't put a further, loosely held hole on the same footing as the trapped first one. If it is counted, then by r²SCAN's own states, at +2, +1, 0, −1 and −2, without the trapped one, (+2/+1) lies 0.62 eV above the valence-band top, and (+1/0) lies 0.84 eV above the valence-band top.", "There is only a bound on the energy at a charge of +1, so the levels on either side aren't settled.", "These numbers aren't settled, and are only for information. The charges that came out stable are +2, 0, −1 and −2. With the Fermi level at the valence-band top, the formation energy came out at 5.47 eV or less at a charge of +1. A bound isn't a run's energy, but that of the next charge with a weakly bound carrier added. Counted from the valence-band top, the runs put the level (+2/0) at 0.73 eV.", "O₂ is taken as no richer than at 1000 K and 1 bar, and all else is at 0 K. With the Fermi level less than 0.14 eV below the conduction-band bottom its energy is below zero, so it would form until it had pushed the Fermi level back.", "The charge −1 is stable by only 0.01 eV, which is within this method's error, so it may not be stable at all. Only its likeliest places were calculated, so a lower one may have been missed. Only the nearest neighbours are listed, so longer bonds may be left out. HSE06 often makes so wide a gap too narrow, by a few tenths of an eV or, in the widest, by over 2 eV, so levels may lie further from one edge or both than is given, and one just inside the true gap may be missed. The edges' error also passes into the formation energies of charged states, and of those with a shallow or localised carrier."]}, "run_times": {"this_property": ["Our DFT code, r²SCAN single point (5 atoms, 144 k-points): 4 s on 4 vCPUs (Intel Xeon 6975P-C).", "Our DFT code, HSE06 single point (5 atoms, 144 k-points): 18 s on 16 vCPUs (AMD EPYC).", "Our DFT code, r²SCAN single point with band energies (5 atoms, 196 k-points, bands at 4 k-points): 6 s on 4 vCPUs (Intel Xeon Platinum 8375C).", "Our DFT code, r²SCAN DFPT Γ-point phonons, permittivity and Born charges with their ground state (5 atoms, 196 k-points, further k-points of its own for the field's response): 12 s on 16 vCPUs (AMD EPYC).", "pydefect, finite-size charge corrections, 23 runs: 2 to 4 s each on 4 vCPUs, summing to 53 s.", "Its runs, timed or not, include those on the perfect crystal, and any on an element, but not those behind its hull of competing phases."]}}